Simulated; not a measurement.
{"formula": "Ca3UO6", "space_group": "P2_1/c", "property": "electric field gradients and quadrupole couplings", "method": {"name": "r²SCAN", "program": "dft", "known_error": "In our tests on 74 crystals, 83 quadrupole couplings of various elements lay typically 10% from the measured ones, and within 25% four times in five, though small ones can be far off."}, "notes": ["The gradients are for atoms at rest. Vzz is the tensor's principal value of largest size. A coupling is the size of eQVzz/h, for the isotope's tabulated quadrupole moment Q (Stone, IAEA, INDC(NDS)-0833, 2021). A site's number counts its element's sites in the structure's order. The gradients are calculated with harder PAW data than usual, which can change the gradients at elements other than U by about a tenth.", "Spin–orbit coupling is left out, which can move the gradients at and beside U. In our tests it moved some heavy elements' by next to nothing, and Bi's in Bi₂Se₃ by over half.", "The remaining notes are on the crystal's structure and ground state.", "A real form can lie above another if it is made at high pressure or temperature. DFT can also misrank two forms, as r²SCAN puts rutile above anatase, and hcp Co above bcc.", "Where empty 5f levels set the gap, that in r²SCAN can be far narrower than a hybrid functional's, and we haven't tested it against measurement.", "With spin–orbit coupling a gap in r²SCAN is usually too narrow, so it needn't be nearer the real one than the gap without."], "caution": "Some of these results are doubtful; see the notes after them.", "structure": {"cell": {"a": 5.713, "b": 5.953, "c": 10.013, "beta": 123.96}, "sites": [["Ca", "2a", 0, 0, 0], ["Ca", "4e", 0.2238, 0.0541, 0.7409], ["U", "2d", 0.5, 0, 0.5], ["O", "4e", 0.1484, 0.1789, 0.4442], ["O", "4e", 0.2392, 0.7147, 0.4169], ["O", "4e", 0.3983, 0.0706, 0.2678]], "relaxed_in": "r²SCAN", "starting_structure": "a calculated one from the Materials Project"}, "values": {"sites": {"Ca1": {"Vzz_1e21_V_per_m2": 2.21, "asymmetry": 0.72, "isotope": "43Ca", "quadrupole_coupling_size_MHz": 2.18, "highest_NQR_line_MHz": 0.442}, "Ca2": {"Vzz_1e21_V_per_m2": -3.18, "asymmetry": 0.88, "isotope": "43Ca", "quadrupole_coupling_size_MHz": 3.14, "highest_NQR_line_MHz": 0.618}, "U": {"Vzz_1e21_V_per_m2": 20.4, "asymmetry": 0.53, "Vzz_axis": "at 45° to its shortest bond (to O)"}, "O1": {"Vzz_1e21_V_per_m2": -1.35, "asymmetry": 0.53, "isotope": "17O", "quadrupole_coupling_size_MHz": 0.833, "highest_NQR_line_MHz": 0.238}, "O2": {"Vzz_1e21_V_per_m2": -1.35, "asymmetry": 0.09, "isotope": "17O", "quadrupole_coupling_size_MHz": 0.837, "highest_NQR_line_MHz": 0.251}, "O3": {"Vzz_1e21_V_per_m2": 0.96, "asymmetry": 0.52, "isotope": "17O", "quadrupole_coupling_size_MHz": 0.596, "highest_NQR_line_MHz": 0.171}}}, "ground_state": {"method": "r²SCAN", "program": "dft", "energy_above_hull_meV_per_atom": 25, "magnetic_order": "none"}, "notes_on_the_results": {"notes": ["Where the asymmetry is near 1, Vzz's sign and axis say little.", "The remaining notes are on the crystal's structure and ground state.", "The crystal's relaxation began in space group P2_1 with 20 atoms in the primitive cell, and ended within 0.03 Å of the higher symmetry of space group P2_1/c.", "The crystal lies 25 meV per atom above another structure of this formula, one from the Materials Project in space group R-3."]}, "run_times": {"this_property": ["r²SCAN single point with electric field gradients (20 atoms, 140 k-points, 800 eV cutoff): 23 s on 16 vCPUs (AMD EPYC)."]}}